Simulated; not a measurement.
{"formula": "RuBiAsO", "space_group": "P4/nmm", "property": "band gap", "method": {"name": "HSE06, without phonons or spin–orbit coupling, but for the values that name the coupling", "program": "dft", "known_error": "In our tests HSE06 closed several narrow gaps, of up to 0.3 eV, and an optical one of 0.75 eV. A zero can also be false where the real crystal has a lower symmetry."}, "notes": ["The calculation keeps the crystal's symmetry, so it could miss a gap that needs orbitals or charges to order, or atoms to pair."], "values": {"band_gap_eV": 0.0, "band_gap_with_spin_orbit_eV": 0.0}, "structure": {"origin_choice": 2, "cell": {"a": 4.078, "c": 8.46}, "sites": [["Ru", "2a", 0.75, 0.25, 0], ["Bi", "2c", 0.25, 0.25, 0.3602], ["As", "2c", 0.25, 0.25, 0.8478], ["O", "2b", 0.75, 0.25, 0.5]], "relaxed_in": "r²SCAN", "starting_structure": "a calculated one from the Open Quantum Materials Database"}, "ground_state": {"method": "r²SCAN", "program": "dft", "energy_above_hull_meV_per_atom": 125, "band_gap_eV": 0.0, "band_gap_with_spin_orbit_eV": 0.0, "magnetic_order": "none"}, "notes_on_the_results": {"notes": ["When HSE06 is made self-consistent with spin–orbit coupling, there is still no gap."]}, "run_times": {"this_property": ["HSE06 single point with band energies (8 atoms, 128 k-points, bands at 4 k-points): 17 s on 16 vCPUs (AMD EPYC).", "HSE06 single point (8 atoms, 128 k-points): 13 s on 16 vCPUs (AMD EPYC).", "r²SCAN+SOC single point with band energies (8 atoms, 192 k-points, with a search for the band edges over many further k-points): 8 s on 16 vCPUs (AMD EPYC).", "HSE06+SOC single point with band energies (8 atoms, 128 k-points, bands at 3 k-points): 3.3 min on 16 vCPUs (AMD EPYC).", "Together these used 63 vCPU-minutes."]}}